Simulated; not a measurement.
{"formula": "PrUO4", "space_group": "R-3m", "property": "relaxed structure and formation energy", "method": {"name": "r²SCAN+U (U = 1 eV on uranium)", "program": "our DFT code", "known_error": "On oxides and halides of Ce and uranium in our tests, it missed measured formation enthalpies by 0.04 eV per atom on average."}, "notes": ["A learned potential took the relaxation's first steps, and DFT finished it. No distortion of lower symmetry was looked for, except any that an order of spins or orbitals brings, so the crystal may be unstable against one.", "The values with spin–orbit coupling rest on a further run, with no atom moved and the spins started along c. All the others leave it out.", "The hull is built from a list of measured and predicted phases of these elements, in the same method. Most of those were relaxed by a learned potential and then loosely by DFT, which in a few left the potential's cell as it was.", "The energies of the metals with a U, and of O₂, F₂ and Cl₂, each have a shift that is fitted to measured formation enthalpies.", "A label such as O1 counts that element's sites, in the structure's order.", "Pr is calculated as trivalent, with its 4f electrons held in the core, so their moment and levels are left out. Its PAW file is pslibrary's, regenerated with an added f projector that was set by agreement with VASP.", "Holding 4f in the core leaves false steps in formation energy from one lanthanide to the next. In our tests against measurement, and relative to La₂O₃, the sesquioxides in plain r²SCAN are bound too weakly by 0.4 eV for each Pr, 0.25 for Nd and 0.1 for Sm, and too strongly by up to 0.1 for Tb to Er and 0.2 for Tm. Gd's and Lu's, with 4f in the valence, are 0.15 and 0.2 too weak on that scale. The steps are smaller in alloys. The energy above the hull mostly cancels these steps. A frozen 4f shell overstates the lanthanides' contraction. In our r²SCAN tests against measured cells, insulators' volumes were typically 2% too large with Pr or Nd and 1 to 2% too small with Dy to Tm, against 0.5% too large with Y, La or Lu. Pr's filled 4f level can really lie above the anions' bands, and narrow the gap greatly. Pr₂O₃'s measured optical gap is 3.9 eV (quoted by Boust et al., arXiv:2110.00400), while in our test HSE06 gave 5.3 with Pr's 4f shell frozen.", "The moments on uranium are the spins alone, without the orbital moment, which opposes the spin and is usually as large or larger. The real moments on uranium, and their order, may be quite different, or they may vanish.", "Uranium has no stable isotope, so this crystal is radioactive.", "Its gap is called direct or indirect in the zone of the magnetic cell, which is twice as large as the crystal's primitive cell and folds its bands.", "The formation energy isn't corrected for spin–orbit coupling.", "In our tests on UO₂, CeO₂ and CeF₃, the gap in r²SCAN+U was about 1 to 3 eV too narrow (against the measured gaps in Chen and Kaltsoyannis, J. Phys. Chem. C 126, 11426, 2022; Lukens et al., Chemical Science, 2023; and Itoh et al., Journal of Luminescence, 2009).", "With spin–orbit coupling a gap in r²SCAN+U is usually too narrow, so it needn't be nearer the real one than the gap without.", "Its values with spin–orbit coupling are our DFT code's without it, plus the changes that VASP finds in r²SCAN+U, since our DFT code can't add it with our PAW files that hold 4f electrons in the core.", "r²SCAN+U can choose the wrong magnetic order, or give one to a crystal that really has none."], "caution": "Some of these results are doubtful; see the notes after them.", "structure": {"cell": {"a": 3.938, "c": 18.55}, "sites": [["Pr", "3a", 0, 0, 0], ["U", "3b", 0, 0, 0.5], ["O", "6c", 0, 0, 0.1348], ["O", "6c", 0, 0, 0.385]], "relaxed_in": "r²SCAN+U (U = 1 eV on uranium)", "before_relaxation": {"source": "a calculated one from the Alexandria database", "space_group": "R-3m", "cell": {"a": 3.916, "c": 18.762}, "sites": [["Pr", "3a", 0, 0, 0], ["U", "3b", 0, 0, 0.5], ["O", "6c", 0, 0, 0.1334], ["O", "6c", 0, 0, 0.3852]]}}, "values": {"formation_energy_eV_per_atom": -3.704, "energy_above_hull_meV_per_atom": 0, "band_gap_eV": 1.45, "gap_is_direct": false, "least_direct_gap_eV": 1.56, "density_g_per_cm3": 8.86, "volume_Å3_per_atom": 13.84, "magnetic_order_without_4f_moments": "antiferromagnetic", "kind_of_order_is_decided_in_this_method": true, "net_moment_without_4f_moments_μB_per_formula_unit": 0.0, "band_gap_with_spin_orbit_eV": 1.17, "dimensions_of_bonding": 3, "is_polar": false, "nearest_neighbours_Å": {"U–O": 2.13, "Pr–O": 2.47}, "neighbours": {"Pr": "8 O (6 at 2.47 and 2 at 2.50 Å) [PrO₈ cube]", "U": "8 O (2 at 2.13 and 6 at 2.35 Å) [UO₈ cube]", "O1": "3 U at 2.35 Å and 1 Pr at 2.50 Å", "O2": "1 U at 2.13 Å and 3 Pr at 2.47 Å"}, "shortest_distances_of_other_pairs_Å": {"Pr–U": 3.84, "Pr–Pr": 3.94, "U–U": 3.94}, "lowest_mixture_of_other_formulas": [{"formula": "Pr3U2O10", "space_group": "P1", "share_of_atoms": 0.625, "formation_energy_eV_per_atom": -3.644, "structure_is_by_analogy": true}, {"formula": "PrU2O6", "space_group": "P-3m1", "share_of_atoms": 0.375, "formation_energy_eV_per_atom": -3.675, "structure_is_from": "Alexandria"}], "energy_above_that_mixture_meV_per_atom": -48}, "notes_on_the_results": {"notes": ["Through its 8 O, Pr shares edges with 6 Pr and 6 U. Through its 8 O, U shares edges with 6 Pr and 6 U.", "The formation energy is relative to double hcp Pr, uranium's fitted energy and O₂'s fitted energy.", "Learned potentials relaxed some other structures of this formula and put them higher, and DFT didn't calculate them, so one may still be lower. The nearest are in space groups I4_1/amd and P4/mmm, and are estimated to lie about 50 and 55 meV per atom higher.", "The relaxed crystal is itself among the listed phases, one built by analogy with a form of LaUO₄.", "An order of the f orbitals strains the crystal by up to 2.1% and shifts atoms by up to 0.03 Å, which is averaged out in the structure that is given. Before that averaging, U has 8 O (2 at 2.13, 2 at 2.28 and 4 at 2.38 Å).", "Occupations of the f shells' natural orbitals, out of 1 for each spin, with U = 1 eV on uranium: U, majority 0.99, 0.27, 0.20, 0.11 × 2, 0.07, 0.06 and minority 0.21, 0.15, 0.11 × 2, 0.07, 0.06, 0.05. These 5f orbitals are found without spin–orbit coupling, which would mix them, so the real states are combinations of them.", "The electrons with a U may settle in several states, and this is the lowest that a search found in this cell. The orbitals with a U have less symmetry than the starting structure, and the atoms were free to follow. An order of f orbitals can distort a crystal far more here than it really does.", "In VASP's r²SCAN+U, the gap with spin–orbit coupling is 1.22 eV, against 1.50 eV without it. Its band edges weren't searched for again with spin–orbit coupling, so its gap with that may be too wide. VASP's runs for spin–orbit coupling didn't start from its filling of the orbitals, and with a U they may have ended in others."]}, "run_times": {"relaxation_and_ground_state": ["The learned potential PET-OMat, first guess at the structure, which DFT may not use (6 atoms): 7 s on 4 vCPUs (Intel Xeon).", "Our DFT code, r²SCAN+U single point, 19 runs: from 9 s (6 atoms, 108 k-points, spin-polarised) to 2.0 min (6 atoms, 512 k-points, spin-polarised) on 4 vCPUs (Intel Xeon), summing to 16 min.", "Our DFT code, r²SCAN+U single point, 4 runs (spin-polarised): from 29 s (12 atoms, 120 k-points, light settings) to 75 s (12 atoms, 256 k-points) on 16 vCPUs (Intel Xeon), summing to 2.8 min.", "Our DFT code, r²SCAN+U search for the lowest filling of the orbitals, 3 runs (spin-polarised, light settings): from 27 s (6 atoms, 32 k-points) to 37 s (12 atoms, 16 k-points) on 4 vCPUs (Intel Xeon), summing to 93 s.", "Our DFT code, r²SCAN+U relaxation (6 atoms, 256 k-points, spin-polarised, 9 steps): 4.4 min on 4 vCPUs (Intel Xeon).", "Our DFT code, r²SCAN+U relaxation, 5 runs (spin-polarised): from 42 s (6 atoms, 240 k-points, 4 steps) to 2.9 min (12 atoms, 256 k-points, 4 steps) on 16 vCPUs (Intel Xeon), summing to 6.9 min.", "Our DFT code, r²SCAN+U single point with band energies, 2 runs (12 atoms, 256 k-points, spin-polarised): 48 s (bands at 52 k-points) and 75 s (bands at 212 k-points) on 16 vCPUs (Intel Xeon)."]}}